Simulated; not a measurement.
{"formula": "HfSnO4", "space_group": "Cmmm", "property": "Seebeck coefficient against doping and temperature", "of": {"carriers": "holes"}, "method": {"name": "Boltzmann equation at a constant relaxation time, on r²SCAN's bands with spin–orbit coupling", "program": "The DFT code and BoltzTraP2 26.3.1"}, "notes": ["BoltzTraP2 interpolated the bands from 155 k-points that symmetry leaves distinct, and misses further points near the edges by about 1 meV.", "Each mass is that of one parabolic band with as many holes and the same conductivity or Seebeck coefficient.", "The values without an axis are for grains of all orientations side by side.", "While one sign of carrier conducts, the coefficient depends on how the relaxation time changes with energy, and not on its length. The second set of values has scattering in proportion to the density of states, which in doped crystals missed measurements by more, nearly always falling short, and sometimes had the wrong sign.", "Doping only moves the Fermi level in the static crystal's bands, which is crude at 10²¹ per cm³. Phonon drag and polarons are left out, and whether the crystal can be so doped or so heated isn't calculated.", "The remaining notes are on the crystal's structure and ground state.", "The gap in r²SCAN is typically 20 to 30% too narrow, by our tests."], "caution": "Some of these results are doubtful; see the notes after them.", "values": {"net_doping_per_cm3": [1e+18, 1e+19, 1e+20, 1e+21], "seebeck_coefficient_microvolt_per_K": {"300 K": [568, 370, 184, 57], "600 K": [662, 465, 271, 110], "900 K": [723, 525, 329, 155]}, "seebeck_coefficient_with_scattering_by_density_of_states_microvolt_per_K": {"300 K": [513, 317, 138, 28], "600 K": [605, 407, 215, 60], "900 K": [657, 459, 264, 90]}, "seebeck_coefficient_by_axis_microvolt_per_K": {"a": {"300 K": [564, 367, 180, 52], "600 K": [654, 457, 262, 99], "900 K": [711, 513, 317, 142]}, "b": {"300 K": [571, 374, 187, 60], "600 K": [667, 469, 276, 113], "900 K": [727, 529, 333, 156]}, "c": {"300 K": [568, 371, 184, 60], "600 K": [666, 468, 274, 116], "900 K": [731, 534, 338, 167]}}, "conductivity_over_relaxation_time_1e18_per_ohm_m_s": {"300 K": [0.015, 0.15, 1.5, 13], "600 K": [0.014, 0.14, 1.4, 13], "900 K": [0.013, 0.13, 1.3, 12]}, "conductivity_over_relaxation_time_by_axis_1e18_per_ohm_m_s": {"a": {"300 K": [0.016, 0.16, 1.6, 13], "600 K": [0.015, 0.14, 1.4, 12], "900 K": [0.013, 0.13, 1.3, 11]}, "b": {"300 K": [0.016, 0.16, 1.6, 15], "600 K": [0.016, 0.16, 1.6, 15], "900 K": [0.015, 0.15, 1.5, 14]}, "c": {"300 K": [0.013, 0.13, 1.3, 12], "600 K": [0.013, 0.13, 1.2, 12], "900 K": [0.012, 0.12, 1.2, 11]}}, "fermi_level_below_the_valence_band_top_eV": {"300 K": [-0.11, -0.04, 0.03, 0.18], "600 K": [-0.27, -0.15, -0.02, 0.17], "900 K": [-0.46, -0.28, -0.09, 0.14]}, "conductivity_mass_in_electron_masses": {"300 K": [1.8, 1.8, 1.9, 2.1], "600 K": [2.0, 2.0, 2.0, 2.2], "900 K": [2.1, 2.1, 2.2, 2.4]}, "seebeck_mass_in_electron_masses": {"300 K": [1.8, 1.8, 1.8, 1.9], "600 K": [1.9, 1.9, 1.9, 2.0], "900 K": [2.0, 2.0, 2.0, 2.1]}, "highest_power_factor_over_relaxation_time_1e10_W_per_m_K2_s": {"300 K": 5.4, "600 K": 15, "900 K": 29}, "doping_at_that_power_factor_per_cm3": {"300 K": 2e+20, "600 K": 7e+20, "900 K": 1e+21}, "seebeck_coefficient_at_that_power_factor_microvolt_per_K": {"300 K": 131, "600 K": 127, "900 K": 155}, "gap_of_these_bands_eV": 3.06}, "structure": {"cell": {"a": 6.779, "b": 6.831, "c": 3.201}, "sites": [["Hf", "2a", 0, 0, 0], ["Sn", "2c", 0.5, 0, 0.5], ["O", "4h", 0.1957, 0, 0.5], ["O", "4i", 0, 0.3062, 0]], "relaxed_in": "r²SCAN", "starting_structure": "a calculated one, made by putting other elements into a structure from the Materials Project or the Crystallography Open Database and relaxing it with the learned potential PET-OMat"}, "ground_state": {"method": "r²SCAN", "program": "dft", "energy_above_hull_meV_per_atom": 26, "magnetic_order": "none"}, "notes_on_the_results": {"notes": ["The bands have a gap of 3.06 eV, against a gap of 3.05 eV without spin–orbit coupling.", "Within 0.3 eV of their top, the valence bands have maxima at Γ (one valley).", "The highest power factor is sought among the dopings of 10¹⁷ to 10²¹ per cm³ that give the coefficient the carriers' own sign, and leave the Fermi level within 0.5 eV of the gap. At 900 K it is still rising at one of those limits."], "on_the_method": {"known_error": "In our only tests with gaps over 1 eV in r²SCAN, on three oxides and TiCoSb, whose gaps reach 2.2 eV, it fell short of all 14 measured coefficients, typically by a third."}}, "run_times": {"this_property": ["r²SCAN+SOC single point with band energies (6 atoms, 128 k-points, bands at 97 k-points): 9 s on 16 vCPUs (AMD EPYC).", "r²SCAN+SOC single point with band energies, 2 runs (6 atoms, 128 k-points): 12 s (bands at 29 k-points) and 17 s (bands at 49 k-points) on 4 vCPUs (AMD EPYC).", "BoltzTraP2, band interpolation and Boltzmann transport (6 atoms, 5 bands, 155 irreducible k-points): 5 s on 4 vCPUs (AMD EPYC).", "BoltzTraP2, band interpolation and search for valleys (6 atoms, 5 bands, 155 irreducible k-points): 3 s on 4 vCPUs (AMD EPYC).", "Together these used 4.9 vCPU-minutes."]}}